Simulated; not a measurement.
{"formula": "InN", "space_group": "P6_3mc", "property": "sound speeds, the Debye temperature, and rough estimates of the thermal conductivity", "method": {"name": "Christoffel's equation for sound, starting from the crystal as relaxed in r²SCAN", "program": "VASP 6.6.1", "run_in": "r²SCAN", "by_quantity": ["Debye temperature, longitudinal speed of sound, transverse speed of sound: r²SCAN, from the elastic constants"], "in_general": "The elastic constants, from strained cells in the ground state's own method, give the speeds and the Debye temperature. Cahill's model gives the conductivity of a glass, and Slack's formula a rough one for the crystal, with no scattering calculated and the anharmonicity guessed from Poisson's ratio. In our test on 51 measured crystals, with r²SCAN's elastic constants, Slack's was typically off by a factor of 2.6, either way. The ground state's own program gives the stresses. Our own scripts fit the elastic constants to them, and apply the published formulas."}, "values": {"longitudinal_sound_speed_of_a_polycrystal_in_km/s": 5.59, "shear_sound_speed_of_a_polycrystal_in_km/s": 2.88, "Debye_mean_of_the_sound_speeds_in_km/s": 3.22, "highest_sound_speed_in_any_direction_in_km/s": 5.76, "lowest_sound_speed_in_any_direction_in_km/s": 2.72, "acoustic_impedance_of_a_polycrystal_in_MRayl": 38.4, "Debye_temperature_from_the_elastic_constants_in_K": 384, "least_lattice_thermal_conductivity_at_300_K_by_Cahill's_model_in_W/(m_K)": 0.9, "lattice_thermal_conductivity_at_300_K_by_Slack's_formula_in_W/(m_K)": null}, "structure": {"cell": {"a": 3.547, "c": 5.723}, "sites": [["In", "2b", "1/3", "2/3", 0], ["N", "2b", "1/3", "2/3", 0.3793]], "relaxed_in": "r²SCAN", "starting_structure": "a measured one from the Crystallography Open Database"}, "notes_on_the_results": {"notes": ["Sound, from the elastic constants by VASP's r²SCAN: in a polycrystal 5.59 km/s lengthwise and 2.88 in shear, from a bulk modulus of 139 GPa, a shear modulus of 56.9 GPa and a density of 6.86 g/cm³. Its acoustic impedance is 38.4 MRayl.", "The three waves' speeds in km/s are 5.69, 2.89 and 2.72 along a; 5.76, 2.72 and 2.72 along c. Over all directions they range from 2.72 to 5.76.", "Debye temperature: 384 K, from a mean speed of 3.22 km/s, which is over the single crystal's directions and weights the slowest waves most.", "Cahill's model gives 0.90 W/(m K) at 300 K for the conductivity that its lattice would have as a glass, which is roughly the least that it could have.", "In r²SCAN it is a metal, whose electrons carry and scatter heat, so Slack's estimate is left out."]}, "run_times": {"this_calculation": ["The learned potential PET-OMat, finite-difference Hessian to precondition DFT's relaxation, 4 runs (4 atoms): 11 to 13 s each on 4 vCPUs (AMD EPYC), summing to 46 s.", "VASP, r²SCAN relaxation in a fixed cell for the elastic constants, 2 runs (4 atoms, 5,733 k-points, 3 steps): 7.6 to 8.0 min each on 16 vCPUs (Intel Xeon).", "VASP, r²SCAN relaxation in a fixed cell for the elastic constants, 2 runs (4 atoms, 5,733 k-points, 3 steps): 11 to 14 min each on 32 vCPUs.", "Together these used 18 vCPU-hours."]}}